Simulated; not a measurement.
{"formula": "Sc4RhBi", "space_group": "P2_1/m", "property": "magnetic ground state among collinear orders", "method": {"name": "r²SCAN", "program": "dft", "known_error": "On metals with no moment on V to Ni or in an f shell in our tests, it told rightly whether a magnet has a net moment or is an antiferromagnet in 4 of 7, gave moments to 7 of 18 that have no magnetic order, and made weak magnets' moments several times too large. Its competing phases and elements may have used any of our builds. Put on one zero, their energies agreed within 0.13 meV per atom in nine of ten, but about one magnetic run in fifty ended in another state."}, "notes": ["The moments are spins alone, and a site's is that within a sphere whose radius is about 0.4 of its atom's shortest bond.", "A label such as Sc1 counts that element's sites, in the structure's order.", "The values with spin–orbit coupling rest on a further run, with no atom moved and the spins started along c. All the others leave it out.", "The polarisation is averaged over about 0.1 eV.", "r²SCAN can give a metal moments that are too large, or that the real one lacks, and can choose the wrong order."], "caution": "Some of these results are doubtful; see the notes after them.", "values": {"magnetic_order": "ferromagnetic", "kind_of_order_is_decided_in_this_method": false, "net_moment_μB_per_formula_unit": 1.8, "magnetisation_T": 0.16, "site_moments_μB": {"Sc1": 0.09, "Sc2": 0.4, "Sc3": 0.22, "Bi": -0.03}, "spin_polarisation_at_fermi_level_percent": 14, "with_spin_orbit": {"sizes_of_spin_moments_μB": {"Sc": {"from": 0.09, "to": 0.4}}, "net_spin_moment_μB_per_formula_unit": 1.81}, "without_it_on_the_same_k_points": {"sizes_of_spin_moments_μB": {"Sc": {"from": 0.09, "to": 0.4}}, "net_spin_moment_μB_per_formula_unit": 1.81}, "list_of_orders": [{"order": "parallel spins", "energy_meV_per_magnetic_atom": 0}, {"order": "spins opposed in none of the Sc2–Sc3 pairs at 3.25 Å, all of the Sc3–Sc3 pairs at 4.02 Å and none of the Sc2–Sc2 pairs at 4.69 Å", "energy_meV_per_magnetic_atom": 1.9}, {"order": "spins opposed in all of the Sc2–Sc3 pairs at 3.25 Å and all of the Sc2–Sc2 pairs at 4.69 Å (0.2 μB on only 1/3 of the Sc)", "energy_meV_per_magnetic_atom": 11.8}]}, "structure": {"cell": {"a": 5.472, "b": 6.132, "c": 8.091, "beta": 99.7}, "sites": [["Sc", "2e", 0.127, 0.25, 0.0496], ["Sc", "2e", 0.815, 0.25, 0.66], ["Sc", "4f", 0.3406, 0.5057, 0.7575], ["Rh", "2e", 0.6296, 0.25, 0.968], ["Bi", "2e", 0.2335, 0.25, 0.4253]], "relaxed_in": "r²SCAN", "starting_structure": "a calculated one from the Alexandria database"}, "ground_state": {"method": "r²SCAN", "program": "dft", "energy_above_hull_meV_per_atom": 77}, "notes_on_the_results": {"notes": ["By their coarse meshes of k-points, the list's energies can be several meV off.", "The magnetic order is undecided, since the lowest states are too close to rank with confidence. One of them has opposed spins and no net moment, and the values are for another.", "This is the lowest state found from 20 collinear starts. The list's distances and energies, per magnetic atom, are from rougher runs with fewer k-points, on the structure relaxed from parallel spins. With the two compared states relaxed and with the full k-points, the best other state lies 0.9 meV per magnetic atom higher. The list leaves out further states, from +16.4 up. The atoms that count as magnetic here are 3/4 of the Sc."]}}